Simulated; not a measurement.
{"formula": "KPd2(PO4)3", "space_group": "R-3", "property": "band gap", "method": {"name": "HSE06, without phonons or spin–orbit coupling, but for the values that name the coupling", "program": "dft", "known_error": "We have no test on such crystals, and in our tests on nine compounds of Pd, Pt or Ir without moments, none an oxide, fluoride or chloride, HSE06 missed the measured gap by 0.3 eV on average, either way."}, "notes": ["If this gap lies between the filled and the empty d levels of Pd, excitations within that shell can absorb light far below it.", "HSE06's band edges were sought on its k-mesh, at points where the ground state's bands lie at or near their edges, and where its own levels pointed to a narrower gap. So a place that symmetry doesn't fix is usually taken from those bands, and is only rough.", "Coordinates of k are in the reciprocal axes of the conventional cell."], "values": {"band_gap_eV": 2.89, "gap_type": "indirect, but nearly direct", "valence_top_at": "zone-boundary point k = (0.5, 0, 0.5)", "conduction_bottom_at": "near k = (0, 0.27, 0.53)", "least_direct_gap_eV": 2.92, "least_direct_gap_at": "near k = (0, 0.27, 0.53)", "band_gap_with_spin_orbit_eV": 2.89}, "structure": {"cell": {"a": 8.093, "c": 23.082}, "sites": [["K", "3a", 0, 0, 0], ["K", "3b", 0, 0, 0.5], ["Pd", "6c", 0, 0, 0.1448], ["Pd", "6c", 0, 0, 0.3466], ["P", "18f", 0.0011, 0.2853, 0.2506], ["O", "18f", 0.0125, 0.2119, 0.1906], ["O", "18f", 0.0473, 0.8361, 0.09], ["O", "18f", 0.0991, 0.8724, 0.4004], ["O", "18f", 0.1003, 0.8675, 0.7018]], "relaxed_in": "r²SCAN", "starting_structure": "a guess, made by putting other elements into another crystal's structure, and relaxing or resizing it with learned potentials"}, "ground_state": {"method": "r²SCAN", "program": "dft", "energy_above_hull_meV_per_atom": 2, "band_gap_eV": 1.64, "magnetic_order": "none"}, "notes_on_the_results": {"notes": ["Spin–orbit coupling doesn't change the gap in r²SCAN on this structure, and so is taken not to change HSE06's."]}, "run_times": {"this_property": ["HSE06 single point with band energies (36 atoms, 25 k-points, bands at 5 k-points): 52 s on 16 vCPUs (Intel Xeon).", "r²SCAN+SOC single point with band energies (36 atoms, 25 k-points, with a search for the band edges over many further k-points): 41 s on 16 vCPUs (Intel Xeon).", "Together these used 25 vCPU-minutes.", "Of these, the runs added for a study of the band edges with spin–orbit coupling (methods run: r²SCAN+SOC) used 11 vCPU-minutes.", "A calculation may also rest on runs that weren't added for it."]}}